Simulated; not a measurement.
{"formula": "GdNiP", "space_group": "P6_3/mmc", "property": "magnetic ground state among collinear orders", "method": {"name": "r²SCAN", "program": "dft", "known_error": "On compounds whose moments are Gd's in our tests, it told rightly whether a magnet has a net moment or is an antiferromagnet in 74 of 88, and gave a net moment to 14 of the 68 antiferromagnets. Its competing phases and elements may have used one too. Put on one zero, their energies agreed within 0.13 meV per atom in nine of ten, but about one magnetic run in fifty ended in another state."}, "notes": ["The moments are spins alone, and a site's is that within a sphere whose radius is about 0.4 of its atom's shortest bond.", "A label such as Gd1 counts that element's sites, in the structure's order.", "The polarisation is averaged over about 0.1 eV.", "In our tests r²SCAN made most magnetic metals' net moments too large, a few by over half. A weak moment can be several times too large, and even a large one may not be real."], "caution": "Some of these results are doubtful; see the notes after them.", "values": {"magnetic_order": "ferromagnetic", "kind_of_order_is_decided_in_this_method": true, "net_moment_μB_per_formula_unit": 7.29, "magnetisation_T": 1.64, "site_moments_μB": {"Gd1": 7.11, "Gd2": 7.12, "Ni": -0.1, "P": -0.05}, "spin_polarisation_at_fermi_level_percent": 39, "list_of_orders": [{"order": "parallel spins", "energy_meV_per_magnetic_atom": 0}, {"order": "spins opposed in none of the Gd1–Gd1 pairs at 3.89 Å and half of the Gd1–Gd2 pairs at 3.96 Å", "energy_meV_per_magnetic_atom": 22}, {"order": "spins opposed in 1/3 of the Gd1–Gd1 pairs at 3.89 Å and none of the Gd1–Gd2 pairs at 3.96 Å", "energy_meV_per_magnetic_atom": 25}]}, "structure": {"cell": {"a": 3.887, "c": 15.821}, "sites": [["Gd", "2a", 0, 0, 0], ["Gd", "2b", 0, 0, 0.25], ["Ni", "4f", "1/3", "2/3", 0.1259], ["P", "4f", "1/3", "2/3", 0.624]], "relaxed_in": "r²SCAN", "starting_structure": "a calculated one from the Open Quantum Materials Database"}, "ground_state": {"method": "r²SCAN", "program": "dft", "energy_above_hull_meV_per_atom": 0}, "notes_on_the_results": {"notes": ["By their coarse meshes of k-points, the list's energies can be several meV off.", "This is the lowest state found from seven collinear starts. The list's distances and energies, per Gd, are from rougher runs with fewer k-points, on the structure relaxed from parallel spins. With the two compared states relaxed and with the full k-points, the best other state of short period (spins opposed in 2/3 of the Gd1–Gd1 pairs at 3.89 Å and all of Gd1–Gd2 at 3.96 Å) lies 39 meV per Gd higher. An order that turns over less often, as with two layers up and two down, lies closer to parallel spins, at +21 meV per Gd with the full k-points, but isn't counted as the best other state. At least one more order whose period is longer than the shortest in its direction lies closer too, and isn't counted either. The list leaves out further states, from +40 up."]}}